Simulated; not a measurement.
{"formula": "Ca8Mg2Ga", "space_group": "C2/m", "property": "relaxed structure and formation energy", "method": {"name": "r²SCAN", "program": "dft", "known_error": "On alloys and other crystals with few anions or none in our tests, it missed measured formation enthalpies by 0.05 eV per atom and volumes by 1.5% on average. Its competing phases and elements may have used any of our builds. Put on one zero, their energies agreed within 0.13 meV per atom in nine of ten, but about one magnetic run in fifty ended in another state."}, "notes": ["A learned potential took the relaxation's first steps, and DFT finished it. No distortion of lower symmetry was looked for, except any that an order of spins or orbitals brings, so the crystal may be unstable against one.", "The hull is built from a list of measured and predicted phases of these elements, in the same method. Most of those were relaxed by a learned potential and then loosely by DFT, which in a few left the potential's cell as it was.", "The states at the Fermi level are averaged over about 0.1 eV.", "A label such as Ca1 counts that element's sites, in the structure's order.", "The formation energy is relative to fcc Ca, hcp Mg and α-Ga.", "Our list of phases has no other structure of this formula, so none was compared."], "caution": "Some of these results are doubtful; see the notes after them.", "structure": {"cell": {"a": 19.355, "b": 5.62, "c": 7.529, "beta": 109.17}, "sites": [["Ca", "4i", 0.094, 0, 0.4272], ["Ca", "4i", 0.1528, 0, 0.9561], ["Ca", "4i", 0.2964, 0, 0.7108], ["Ca", "4i", 0.4811, 0, 0.2125], ["Mg", "4i", 0.3207, 0, 0.2928], ["Ga", "2a", 0, 0, 0]], "relaxed_in": "r²SCAN", "before_relaxation": {"source": "a calculated one from the Alexandria database", "space_group": "C2/m", "cell": {"a": 19.19, "b": 5.598, "c": 7.596, "beta": 109.6}, "sites": [["Ca", "4i", 0.0945, 0, 0.4293], ["Ca", "4i", 0.1548, 0, 0.9529], ["Ca", "4i", 0.2994, 0, 0.714], ["Ca", "4i", 0.4803, 0, 0.2131], ["Mg", "4i", 0.3205, 0, 0.2976], ["Ga", "2a", 0, 0, 0]]}}, "values": {"formation_energy_eV_per_atom": -0.106, "energy_above_hull_meV_per_atom": 46, "cohesive_energy_eV_per_atom": 2.19, "band_gap_eV": 0.0, "states_at_fermi_level_per_eV_per_atom": 0.93, "unenhanced_sommerfeld_coefficient_mJ_per_K2_per_mol_of_atoms": 2.19, "density_g_per_cm3": 1.88, "volume_Å3_per_atom": 35.16, "magnetic_order": "ferromagnetic", "kind_of_order_is_decided_in_this_method": false, "net_moment_μB_per_formula_unit": 0.43, "dimensions_of_bonding": 3, "is_polar": false, "nearest_neighbours_Å": {"Ca–Ga": 3.08, "Ca–Mg": 3.33}, "neighbours": {"Ca1": "1 Ga at 3.13 Å, 2 Mg at 3.57 Å and 8 Ca at 3.60 to 4.13 Å", "Ca2": "1 Ga at 3.08 Å, 3 Mg (1 at 3.40 and 2 at 3.51 Å) and 7 Ca at 3.68 to 4.07 Å", "Ca3": "3 Mg (1 at 3.33 and 2 at 3.60 Å) and 10 Ca at 3.68 to 4.26 Å [1 more Mg at 4.25 Å]", "Ca4": "2 Ga at 3.31 Å, 1 Mg at 3.35 Å and 8 Ca at 3.51 to 4.26 Å", "Mg": "9 Ca at 3.33 to 3.60 Å", "Ga": "8 Ca (2 at 3.08, 2 at 3.13 and 4 at 3.31 Å) [cube]"}, "lowest_mixture_of_other_formulas": [{"formula": "Ca", "share_of_atoms": 0.405}, {"formula": "Ca28Ga11", "space_group": "Imm2", "share_of_atoms": 0.322, "formation_energy_eV_per_atom": -0.362, "structure_is_from": "the Materials Project"}, {"formula": "CaMg2", "space_group": "P6_3/mmc", "share_of_atoms": 0.273, "formation_energy_eV_per_atom": -0.131, "structure_is_from": "the Materials Project"}], "energy_above_that_mixture_meV_per_atom": 46}, "notes_on_the_results": {"notes": ["The magnetic order is undecided, since the lowest states are too close to rank with confidence. DFT often gives a metal weak moments that the real one lacks, so this one's may not be real."]}, "run_times": {"relaxation_and_ground_state": ["The learned potential PET-MAD, first guess at the structure, which DFT may not use (11 atoms): 15 s on 4 vCPUs (AMD EPYC).", "r²SCAN single point, 5 runs (11 atoms): from 13 s (100 k-points, light settings) to 63 s (24 k-points, spin-polarised) on 4 vCPUs (AMD EPYC), summing to 2.0 min.", "r²SCAN single point, 7 runs (spin-polarised, light settings): from 17 s (11 atoms, 100 k-points) to 31 s (22 atoms, 50 k-points) on 16 vCPUs (AMD EPYC), summing to 2.8 min.", "r²SCAN relaxation, 4 runs (11 atoms): from 20 s (243 k-points, 4 steps) to 69 s (120 k-points, spin-polarised, 6 steps) on 16 vCPUs (AMD EPYC), summing to 3.5 min.", "r²SCAN single point with band energies (11 atoms, 243 k-points, bands at 164 k-points, spin-polarised): 66 s on 16 vCPUs (AMD EPYC).", "Together these used 2.1 vCPU-hours."]}}